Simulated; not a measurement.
{"title": "The residual resistivity of Co (hcp) with H between the sites, 3.1 for each 100 of all its sites", "composition, at.%": {"Co": 97.0, "H": 3.0}, "the perfect crystal": "Co (hcp), P6_3/mmc (194)", "series": ["The residual resistivity of Co (hcp) with H between the sites", "The residual resistivity of Co (hcp) with defects, about 3 for each 100 of all the crystal's sites", "The residual resistivity of conductors with H between the sites, about 3 for each 100 of all the crystal's sites"], "method": "The Kubo–Greenwood formula, summed by our own script on the levels and velocities of plane-wave PAW DFT in VASP 6.6.1, in PBEsol, r²SCAN and LDA, all on structures that PBEsol relaxed at 400 eV on 2×2×2 k-points. Each method has one self-consistent run on each cell, on 8 other inequivalent k-points, at 400 eV, with a Gaussian smearing of 0.1 eV and the PBE PAW datasets H and Co. The moments are collinear and began parallel, but were free to turn over, and no other magnetic order was tried. Each spin's resistivity is fitted alone, and the two are combined in parallel, as if no spin flipped. PBEsol comes first, since r²SCAN tends to overestimate metals' moments. A periodic cell conducts perfectly by itself, so each one's conductivity, as a mean over directions, was summed with an added scattering rate η of 0.1 to 0.5 eV (a Lorentzian's half width), and fitted to 1/(ρ + aη) + cη. The result is the cells' mean ρ, and the extrapolation is our own. The atoms are at rest, so it leaves out phonons, as well as grain boundaries, surfaces, spin–orbit coupling and localisation beyond the cell.", "structures found by": "Three supercells of different shapes each had 192 Co sites. In each, 6 H atoms were put at random, but at least 2.1 Å apart, on images of one place. That place is the lowest that the learned potential PET-MAD found for a lone one, by relaxing it from 4 holes and points between neighbours. Each cell was shaken and relaxed on PET-MAD, and PBEsol then relaxed its atoms and its cell. The disorder is frozen in, and wasn't annealed. We didn't calculate whether the crystal would hold so much, or would hold it in this form, so a real film may instead have other defects, clusters or a second phase.", "our tests": "We compared about 680 of our results with about 3 defects for each 100 sites, in PBEsol, with the dilute limit by another method and program, which they needn't match exactly. In hosts with ample carriers, about 530 defects with no spin gave a median of 0.99 times that limit, with four fifths between 0.78 and 1.22 times, and all between 0.3 and 2.5. Another 70 weak scatterers, whose limit is under 5 µΩ·cm, gave 0.8 to 2.3 times, and 34 that were run with spin 0.2 to 1.9. In semimetals and other hosts with few carriers, 46 gave 0.1 to 3.3 times. That leaves out the cases that we call unresolved and ten whose guests lay in another place, and no larger amount was compared. The functionals share these errors, so their spread is no bound on them.", "lab check": "This method narrowly passed its lab check on crystals. r²SCAN (or PBEsol, for three with moments) was off by a factor of 1.32 on average, where our limit for passing is 1.35, against the measured residual resistivities of 21 crystals with 2 to 26% of vacancies or solutes. It gave 0.6 to 1.3 times the measured value, but 3.5 times for one nitride whose perfect crystal is unstable. It put in the right order all ten pairs that differ only in amount, and whose measured values differ by over 20%. None had interstitials or exchanged atoms, and none was of NiAl, TiN, Ru, Mo, Rh or Ir.", "doubts": ["Its moments began parallel, and its electrons' spins never flip. Unaligned moments or spin–orbit coupling could raise the value. r²SCAN tends to overestimate metals' moments.", "Some of these results are doubtful; see the notes after them."], "the methods' range, as % of their mean": 58, "each element's rough share of the states at the Fermi level within the atoms' spheres, in PBEsol, %": {"Co": 100, "H": 0}, "the first cell": {"vectors, Å": [[11.061, 2.126, 3.965], [4.913, -0.001, -11.886], [-2.463, 12.785, -0.002]], "atoms, Å": [["H", -0.02, 12.79, -1.99], ["H", 3.68, 10.65, -3.97], ["H", 8.59, 6.38, -9.91], ["H", 6.15, 2.12, 1.99], ["H", 7.38, 8.52, 1.98], ["H", 3.68, 6.39, -9.9], ["Co", 4.91, 1.42, -10.89], ["Co", 6.14, 0.71, -8.91], ["Co", 1.23, 3.55, -2.98], ["Co", 2.46, 2.85, -0.99], ["Co", 6.14, 3.54, -10.9], ["Co", 7.36, 2.83, -8.91], ["Co", 4.93, 5.66, -10.92], ["Co", 6.14, 4.96, -8.91], ["Co", 3.68, 7.85, -10.91], ["Co", 4.93, 7.12, -8.89], ["Co", 3.68, 3.55, -6.93], ["Co", 4.91, 2.84, -4.95], ["Co", 3.69, 3.55, -2.98], ["Co", 4.91, 2.84, -0.99], ["Co", 3.68, 3.54, 0.99], ["Co", 9.8, 2.85, -8.88], ["Co", 2.45, 5.68, -6.93], ["Co", 3.68, 4.97, -4.95], ["Co", 2.46, 5.68, -2.98], ["Co", 3.69, 4.97, -1.0], ["Co", 2.43, 5.66, 0.96], ["Co", 8.6, 4.94, -8.89], ["Co", 1.23, 7.81, -2.98], ["Co", 2.45, 7.1, -1.0], ["Co", 6.14, 7.82, -10.9], ["Co", 7.34, 7.12, -8.89], ["Co", -0.01, 9.94, -2.98], ["Co", 1.22, 9.23, -0.99], ["Co", 4.91, 9.94, -10.89], ["Co", 6.14, 9.24, -8.91], ["Co", 3.67, 12.07, -10.89], ["Co", 4.91, 11.36, -8.91], ["Co", 6.14, 3.55, -6.93], ["Co", 7.37, 2.84, -4.95], ["Co", 6.15, 3.55, -2.98], ["Co", 7.38, 2.84, -0.99], ["Co", 6.15, 3.58, 0.97], ["Co", 12.31, 2.85, -8.89], ["Co", 4.91, 5.68, -6.93], ["Co", 6.14, 4.97, -4.95], ["Co", 4.92, 5.68, -2.98], ["Co", 6.15, 4.97, -1.0], ["Co", 4.94, 5.66, 0.97], ["Co", 11.06, 4.97, -8.9], ["Co", 3.68, 7.81, -6.93], ["Co", 4.91, 7.1, -4.95], ["Co", 3.68, 7.8, -2.97], ["Co", 4.91, 7.1, -1.0], ["Co", 3.68, 7.84, 0.97], ["Co", 9.84, 7.11, -8.89], ["Co", 2.45, 9.94, -6.94], ["Co", 3.68, 9.2, -4.98], ["Co", 2.43, 9.93, -2.95], ["Co", 3.68, 9.23, -0.99], ["Co", 2.45, 9.95, 0.99], ["Co", 8.59, 9.24, -8.91], ["Co", 1.22, 12.08, -6.94], ["Co", 2.43, 11.38, -4.98], ["Co", 1.24, 12.06, -3.0], ["Co", 2.46, 11.36, -0.98], ["Co", 1.22, 12.07, 0.99], ["Co", 7.37, 11.36, -8.91], ["Co", 2.46, 1.45, -3.0], ["Co", 3.71, 0.73, -0.97], ["Co", 7.36, 1.42, -10.89], ["Co", 6.13, 13.49, -8.91], ["Co", 8.6, 3.55, -6.92], ["Co", 9.83, 2.84, -4.94], ["Co", 8.6, 3.55, -2.97], ["Co", 9.83, 2.84, -0.99], ["Co", 8.61, 3.55, 0.99], ["Co", 9.83, 2.84, 2.98], ["Co", 7.37, 5.68, -6.92], ["Co", 8.6, 4.97, -4.94], ["Co", 7.38, 5.68, -2.97], ["Co", 8.6, 4.97, -0.99], ["Co", 7.38, 5.67, 0.98], ["Co", 8.61, 4.97, 2.97], ["Co", 6.14, 7.81, -6.92], ["Co", 7.37, 7.1, -4.95], ["Co", 6.15, 7.81, -2.97], ["Co", 7.38, 7.1, -1.0], ["Co", 6.12, 7.8, 0.96], ["Co", 7.37, 7.07, 2.99], ["Co", 4.91, 9.94, -6.94], ["Co", 6.15, 9.23, -4.95], ["Co", 4.94, 9.93, -2.95], ["Co", 6.14, 9.23, -0.99], ["Co", 4.91, 9.95, 0.99], ["Co", 11.03, 9.25, -8.89], ["Co", 3.68, 12.08, -6.94], ["Co", 4.94, 11.38, -4.98], ["Co", 3.69, 12.1, -2.95], ["Co", 4.92, 11.36, -0.99], ["Co", 3.68, 12.07, 0.99], ["Co", 9.83, 11.36, -8.91], ["Co", 4.91, 1.42, -6.93], ["Co", 6.14, 0.72, -4.96], ["Co", 4.92, 1.43, -2.98], ["Co", 3.69, 13.5, -0.99], ["Co", 4.89, 1.4, 0.98], ["Co", 8.59, 13.46, -8.89], ["Co", 11.06, 3.55, -6.92], ["Co", 12.29, 2.83, -4.95], ["Co", 11.06, 3.55, -2.97], ["Co", 12.29, 2.84, -1.0], ["Co", 11.05, 3.55, 0.99], ["Co", 1.2, 0.73, -0.97], ["Co", 9.83, 5.68, -6.92], ["Co", 11.06, 4.97, -4.95], ["Co", 9.83, 5.68, -2.97], ["Co", 11.06, 4.97, -0.99], ["Co", 9.83, 5.68, 0.99], ["Co", 0.0, 2.84, -0.99], ["Co", 8.59, 7.81, -6.92], ["Co", 9.83, 7.1, -4.94], ["Co", 8.6, 7.81, -2.97], ["Co", 9.83, 7.09, -1.0], ["Co", 8.63, 7.79, 0.96], ["Co", 9.84, 7.09, 2.97], ["Co", 7.37, 9.94, -6.93], ["Co", 8.6, 9.23, -4.95], ["Co", 7.37, 9.94, -2.97], ["Co", 8.6, 9.23, -1.0], ["Co", 7.37, 9.97, 0.97], ["Co", 8.62, 9.25, 2.99], ["Co", 6.14, 12.07, -6.94], ["Co", 7.37, 11.36, -4.95], ["Co", 6.15, 12.08, -2.97], ["Co", 7.37, 11.36, -1.0], ["Co", 6.14, 12.07, 0.99], ["Co", 7.37, 11.37, 2.98], ["Co", 7.37, 1.42, -6.93], ["Co", 6.14, 13.49, -4.95], ["Co", 7.38, 1.42, -2.97], ["Co", 6.14, 13.49, -0.99], ["Co", 7.4, 1.4, 0.97], ["Co", 6.15, 13.49, 2.98], ["Co", 13.52, 3.55, -6.92], ["Co", 3.68, 0.71, -8.91], ["Co", 13.51, 3.55, -2.97], ["Co", 3.69, 0.72, -4.96], ["Co", 12.28, 5.67, -6.92], ["Co", 13.51, 4.96, -4.94], ["Co", 12.28, 5.68, -2.97], ["Co", 2.45, 2.84, -4.96], ["Co", 11.05, 7.81, -6.92], ["Co", 12.28, 7.09, -4.94], ["Co", 11.06, 7.81, -2.97], ["Co", 1.22, 4.97, -4.96], ["Co", 11.06, 7.81, 0.98], ["Co", 1.23, 4.97, -1.0], ["Co", 9.82, 9.94, -6.93], ["Co", 11.05, 9.23, -4.94], ["Co", 9.83, 9.94, -2.97], ["Co", 11.06, 9.23, -0.99], ["Co", 9.83, 9.94, 0.98], ["Co", 0.0, 7.1, -1.0], ["Co", 8.6, 12.07, -6.93], ["Co", 9.83, 11.36, -4.95], ["Co", 8.6, 12.07, -2.98], ["Co", 9.83, 11.36, -0.99], ["Co", 8.6, 12.07, 0.99], ["Co", -1.23, 9.24, -0.99], ["Co", 9.83, 1.41, -6.92], ["Co", 8.6, 13.49, -4.95], ["Co", 7.37, 14.2, -2.98], ["Co", 8.59, 13.49, -1.0], ["Co", 7.37, 14.2, 0.99], ["Co", 8.59, 13.49, 2.98], ["Co", 14.74, 5.67, -6.93], ["Co", 4.91, 2.84, -8.91], ["Co", 13.49, 7.79, -6.95], ["Co", 3.68, 4.94, -8.89], ["Co", 12.27, 9.95, -6.93], ["Co", 2.42, 7.12, -8.89], ["Co", 12.28, 9.94, -2.97], ["Co", 2.45, 7.1, -4.95], ["Co", 11.05, 12.07, -6.93], ["Co", 12.28, 11.36, -4.95], ["Co", 11.05, 12.07, -2.97], ["Co", 1.22, 9.23, -4.96], ["Co", 9.83, 14.2, -6.92], ["Co", 11.05, 13.49, -4.95], ["Co", 9.82, 14.2, -2.98], ["Co", -0.01, 11.36, -4.96], ["Co", 9.8, 14.19, 0.96], ["Co", 0.0, 11.34, -0.97], ["Co", 13.51, 12.07, -6.93], ["Co", 3.68, 9.24, -8.91], ["Co", 12.28, 14.2, -6.93], ["Co", 2.45, 11.36, -8.92]]}, "notes_on_the_results": {"doubts": ["In PBEsol, r²SCAN and LDA a higher range of η moves the value by over 20%.", "In PBEsol, r²SCAN and LDA the value may be too high, since it would fall by over 15% if each spin's were taken less the perfect crystal's, which should be zero.", "The perfect crystal should give zero, but gives 0.31 µΩ·cm in PBEsol and 0.64 µΩ·cm in LDA, as the fit can take low transitions between a crystal's own bands for scattering. This value may be too high by about as much.", "The methods differ by over 30%."]}, "run_times": ["relaxations with the learned potential PET-MAD, and not DFT, 5 runs (57 to 198 atoms): 19 to 40 s each on 4 vCPUs (AMD EPYC, Intel Xeon).", "PBEsol test for moments, in VASP, 4 runs (192 to 198 atoms): 2,158 to 3,119 s each on 32 vCPUs (AMD EPYC).", "PBEsol relaxation, in VASP, 8 runs (192 to 198 atoms): 858 to 5,272 s each on 32 vCPUs (AMD EPYC, Intel Xeon).", "r²SCAN single point with optical matrix elements, in VASP, 6 runs (192 to 198 atoms): 5,347 to 11,499 s each on 32 vCPUs (AMD EPYC, Intel Xeon).", "PBEsol single point with optical matrix elements, in VASP, 6 runs (192 to 198 atoms): 3,436 to 8,417 s each on 32 vCPUs (AMD EPYC, Intel Xeon).", "LDA single point with optical matrix elements, in VASP, 6 runs (192 to 198 atoms): 4,838 to 10,385 s each on 32 vCPUs (AMD EPYC, Intel Xeon)."]}